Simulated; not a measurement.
{"formula": "PdSiTe3", "space_group": "C2/m", "property": "band gap", "method": {"name": "HSE06, without phonons or spin–orbit coupling, but for the values that name the coupling", "program": "dft", "known_error": "In our tests on nine compounds of Pd, Pt or Ir without moments, none an oxide, fluoride or chloride, HSE06 missed the measured gap by 0.3 eV on average, either way."}, "notes": ["HSE06's band edges were sought on its k-mesh, at points where the ground state's bands lie at or near their edges, and where its own levels pointed to a narrower gap. So a place that symmetry doesn't fix is usually taken from those bands, and is only rough.", "The change that spin–orbit coupling makes to the gap is from HSE06 made self-consistent with it.", "Coordinates of k are in the reciprocal axes of the conventional cell."], "caution": "The crystal's structure or ground state is in some doubt; see the notes after the results.", "values": {"band_gap_eV": 1.25, "gap_type": "indirect", "valence_top_at": "Γ", "conduction_bottom_at": "near k = (0, 0.22, 0.5)", "least_direct_gap_eV": 1.3, "least_direct_gap_at": "zone-boundary point k = (0, 0, 0.5)", "band_gap_with_spin_orbit_eV": 1.11, "least_direct_gap_with_spin_orbit_eV": 1.31}, "structure": {"cell": {"a": 15.757, "b": 3.89, "c": 10.029, "beta": 104.39}, "sites": [["Pd", "4i", 0.1143, 0, 0.4699], ["Si", "4i", 0.4118, 0, 0.1977], ["Te", "4i", 0.131, 0, 0.9677], ["Te", "4i", 0.3143, 0, 0.3628], ["Te", "4i", 0.424, 0, 0.7095]], "relaxed_in": "r²SCAN+rVV10", "starting_structure": "a guess, made by putting other elements into a structure that a learned potential had relaxed, and scaling its cell"}, "ground_state": {"method": "r²SCAN+rVV10", "program": "dft", "energy_above_hull_meV_per_atom": 75, "band_gap_eV": 0.79, "band_gap_with_spin_orbit_eV": 0.8, "magnetic_order": "none"}, "notes_on_the_results": {"notes": ["The remaining notes are on the crystal's structure and ground state.", "The crystal's relaxation moved far from the starting structure."]}, "run_times": {"this_property": ["HSE06 single point with band energies, 2 runs (10 atoms): 21 s (15 k-points, bands at 2 k-points) and 52 s (60 k-points, bands at 6 k-points) on 16 vCPUs (AMD EPYC).", "HSE06 single point (10 atoms, 60 k-points): 2.1 min on 16 vCPUs (AMD EPYC).", "HSE06+SOC single point with band energies (10 atoms, 15 k-points, bands at 2 k-points): 2.2 min on 16 vCPUs (AMD EPYC).", "Together these used 89 vCPU-minutes."]}}